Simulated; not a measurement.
{"formula": "GdMoO5", "space_group": "P2_1/c", "property": "phonon spectrum", "method": {"name": "harmonic phonons by finite displacements in r²SCAN", "program": "Our DFT code for the forces and phonopy 4.13 for the interpolation, with our own scripts for the force constants and sums", "known_error": "In our tests of r²SCAN, 11 of 136 crystals with a measured structure had an imaginary mode, and in 7 crystals whose lowest mode was at 20i to 73i cm⁻¹, VASP's lay within 9 cm⁻¹ of it."}, "notes": ["The force constants are from frozen waves at 8 distinct wavevectors, on a superlattice that is at least 10 Å across.", "The LO–TO splitting is from Born charges and ε∞ found by perturbation theory in our DFT code with PBEsol+U, on the crystal as relaxed in PBEsol+U, with a U of 4.38 eV on Mo, so the longitudinal modes and the highest frequency are less sure than the rest.", "The zone's boundary is listed only where a wave doubles the cell.", "The dispersion's lines are in the reciprocal axes of the conventional cell, and run from Γ up to the wave that doubles the primitive cell. A point with * is interpolated, which is least sure for the lowest branches, and can make a real mode imaginary. At ζ = 0 the longitudinal modes have their shift for that direction.", "A negative frequency is an imaginary one.", "Wavevectors q are in the reciprocal axes of the conventional cell.", "The remaining notes are on the crystal's structure and ground state.", "The gap in r²SCAN is typically 20 to 30% too narrow, by our tests.", "r²SCAN can choose the wrong magnetic order, or give one to a crystal that really has none."], "caution": "Some of these results are doubtful; see the notes after them.", "structure": {"cell": {"a": 5.324, "b": 12.596, "c": 6.927, "beta": 116.42}, "sites": [["Gd", "4e", 0.1575, 0.0612, 0.2839], ["Mo", "4e", 0.4176, 0.1361, 0.8554], ["O", "4e", 0.0455, 0.5549, 0.9884], ["O", "4e", 0.2101, 0.0578, 0.9551], ["O", "4e", 0.2693, 0.6596, 0.419], ["O", "4e", 0.2722, 0.2389, 0.2659], ["O", "4e", 0.4845, 0.5771, 0.8392]], "relaxed_in": "r²SCAN", "starting_structure": "a calculated one from the Alexandria database"}, "values": {"has_imaginary_modes": true, "most_imaginary_frequency_cm-1": -40, "most_imaginary_at": "Γ", "highest_frequency_cm-1": 989, "optical_frequencies_at_gamma_cm-1": [-40, -33, 35, 54, 73, 85, 88, 102, 105, 109, 122, 126, 126, 135, 137, 144, 144, 145, 149, 154, 156, 169, 177, 177, 178, 182, 189, 192, 199, 210, 214, 217, 220, 238, 241, 255, 266, 266, 268, 288, 296, 313, 319, 326, 336, 344, 349, 361, 362, 366, 369, 372, 379, 384, 391, 405, 409, 415, 419, 480, 480, 506, 506, 709, 712, 731, 732, 758, 798, 803, 809, 845, 846, 855, 860, 911, 926, 938, 952, 952, 988], "frequencies_at_zone_boundary_cm-1": {"q = (0, 1/2, 0)": [-37, -37, 23, 23, 33, 33, 62, 62, 85, 85, 109, 109, 111, 111, 127, 127, 129, 129, 139, 139, 152, 152, 157, 157, 176, 176, 183, 183, 188, 188, 198, 198, 214, 214, 220, 220, 240, 240, 262, 262, 266, 266, 302, 302, 315, 315, 333, 333, 345, 345, 363, 363, 370, 370, 375, 375, 388, 388, 407, 407, 417, 417, 480, 480, 511, 511, 712, 712, 732, 732, 800, 800, 810, 810, 845, 845, 858, 858, 925, 925, 952, 952, 988, 988], "q = (1/2, 0, 0)": [-32, -27, 49, 64, 67, 81, 87, 87, 89, 91, 98, 99, 101, 109, 113, 117, 120, 138, 144, 150, 152, 157, 158, 163, 166, 167, 182, 190, 190, 196, 204, 205, 211, 214, 224, 226, 238, 238, 239, 243, 256, 275, 283, 285, 314, 316, 326, 331, 347, 350, 357, 359, 366, 377, 381, 390, 393, 396, 415, 416, 422, 426, 480, 480, 487, 498, 711, 717, 746, 747, 777, 792, 805, 823, 846, 846, 860, 863, 920, 927, 940, 953, 962, 966], "q = (0, 1/2, 1/2)": [-29, -29, 62, 62, 72, 72, 82, 82, 89, 89, 99, 99, 106, 106, 119, 119, 120, 120, 134, 134, 161, 161, 166, 166, 180, 180, 182, 182, 188, 188, 197, 197, 208, 208, 221, 221, 241, 241, 250, 250, 274, 274, 291, 291, 314, 314, 341, 341, 343, 343, 369, 369, 377, 377, 385, 385, 395, 395, 407, 407, 425, 425, 477, 477, 492, 492, 722, 722, 734, 734, 769, 769, 806, 806, 846, 846, 901, 901, 906, 906, 953, 953, 968, 968], "q = (1/2, 1/2, 0)": [-29, -29, 48, 48, 78, 78, 86, 86, 92, 92, 98, 98, 101, 101, 122, 122, 132, 132, 146, 146, 153, 153, 158, 158, 164, 164, 186, 186, 194, 194, 205, 205, 213, 213, 224, 224, 240, 240, 240, 240, 264, 264, 284, 284, 317, 317, 329, 329, 347, 347, 358, 358, 373, 373, 385, 385, 395, 395, 416, 416, 424, 424, 480, 480, 492, 492, 714, 714, 746, 746, 782, 782, 816, 816, 846, 846, 862, 862, 925, 925, 943, 943, 966, 966], "q = (1/2, 0, 1/2)": [-20, -20, 62, 62, 73, 73, 81, 81, 88, 88, 99, 99, 111, 111, 120, 120, 128, 128, 139, 139, 158, 158, 159, 159, 172, 172, 186, 186, 195, 195, 204, 204, 208, 208, 228, 228, 241, 241, 254, 254, 268, 268, 280, 280, 319, 319, 336, 336, 348, 348, 366, 366, 369, 369, 384, 384, 395, 395, 410, 410, 449, 449, 467, 467, 477, 477, 703, 703, 767, 767, 788, 788, 809, 809, 846, 846, 886, 886, 898, 898, 948, 948, 957, 957], "q = (1/2, 1/2, 1/2)": [-20, -20, 64, 64, 74, 74, 76, 76, 91, 91, 96, 96, 111, 111, 121, 121, 129, 129, 147, 147, 154, 154, 159, 159, 172, 172, 184, 184, 195, 195, 198, 198, 219, 219, 220, 220, 243, 243, 252, 252, 270, 270, 279, 279, 319, 319, 338, 338, 345, 345, 366, 366, 368, 368, 388, 388, 392, 392, 409, 409, 451, 451, 467, 467, 477, 477, 703, 703, 775, 775, 776, 776, 811, 811, 846, 846, 888, 888, 896, 896, 952, 952, 954, 954], "q = (0, 0, 1/2)": [-17, -17, 55, 55, 68, 68, 79, 79, 92, 92, 104, 104, 110, 110, 112, 112, 118, 118, 142, 142, 160, 160, 164, 164, 180, 180, 185, 185, 190, 190, 194, 194, 209, 209, 220, 220, 243, 243, 249, 249, 278, 278, 286, 286, 314, 314, 342, 342, 345, 345, 366, 366, 378, 378, 385, 385, 395, 395, 407, 407, 426, 426, 477, 477, 492, 492, 719, 719, 741, 741, 767, 767, 806, 806, 846, 846, 899, 899, 911, 911, 948, 948, 969, 969]}, "dispersion_cm-1": {"(ζ, 0, 0)": {"ζ = 0": [-33, 0, 0, 0, 35, 46, 54, 73, 85, 88, 102, 106, 109, 122, 126, 126, 137, 138, 144, 145, 149, 153, 156, 169, 177, 177, 178, 181, 189, 192, 193, 204, 210, 214, 217, 231, 237, 241, 255, 266, 266, 268, 288, 299, 313, 319, 326, 337, 344, 349, 362, 364, 366, 369, 372, 383, 384, 391, 409, 415, 416, 419, 480, 480, 506, 508, 709, 729, 731, 732, 758, 798, 804, 809, 845, 846, 860, 911, 919, 926, 938, 952, 967, 988], "ζ = 1/4*": [-27, -22, 40, 44, 50, 66, 71, 79, 87, 91, 99, 100, 108, 109, 120, 128, 128, 134, 142, 145, 157, 159, 159, 163, 169, 174, 184, 188, 188, 193, 203, 204, 209, 214, 215, 224, 238, 238, 248, 256, 272, 275, 281, 285, 314, 315, 326, 335, 344, 351, 361, 364, 367, 369, 379, 380, 392, 395, 412, 416, 419, 423, 479, 480, 498, 503, 710, 719, 744, 744, 772, 779, 798, 811, 846, 846, 888, 895, 895, 923, 948, 952, 963, 979], "ζ = 1/2": [-32, -27, 49, 64, 67, 81, 87, 87, 89, 91, 98, 99, 101, 109, 113, 117, 120, 138, 144, 150, 152, 157, 158, 163, 166, 167, 182, 190, 190, 196, 204, 205, 211, 214, 224, 226, 238, 238, 239, 243, 256, 275, 283, 285, 314, 316, 326, 331, 347, 350, 357, 359, 366, 377, 381, 390, 393, 396, 415, 416, 422, 426, 480, 480, 487, 498, 711, 717, 746, 747, 777, 792, 805, 823, 846, 846, 860, 863, 920, 927, 940, 953, 962, 966]}, "(0, ζ, 0)": {"ζ = 0": [-40, -32, 0, 0, 0, 35, 54, 73, 85, 88, 102, 105, 109, 122, 126, 127, 135, 137, 144, 145, 149, 149, 154, 156, 169, 177, 177, 181, 182, 189, 198, 199, 214, 217, 220, 228, 237, 241, 255, 266, 266, 268, 296, 305, 313, 319, 326, 336, 344, 349, 361, 362, 369, 370, 374, 379, 384, 391, 405, 409, 415, 419, 480, 480, 506, 515, 712, 713, 731, 732, 798, 803, 807, 809, 845, 846, 855, 860, 924, 926, 952, 952, 983, 988], "ζ = 1/4*": [-39, -34, 12, 16, 31, 33, 47, 79, 84, 90, 94, 110, 110, 120, 126, 128, 130, 135, 140, 143, 149, 151, 156, 157, 175, 176, 177, 183, 186, 188, 198, 199, 214, 216, 219, 225, 239, 241, 257, 264, 267, 267, 298, 304, 313, 318, 328, 336, 344, 348, 362, 363, 369, 370, 374, 378, 385, 390, 406, 408, 416, 419, 480, 480, 508, 514, 712, 713, 731, 732, 799, 802, 808, 810, 845, 846, 856, 859, 924, 925, 952, 952, 985, 989], "ζ = 1/2": [-37, -37, 23, 23, 33, 33, 62, 62, 85, 85, 109, 109, 111, 111, 127, 127, 129, 129, 139, 139, 152, 152, 157, 157, 176, 176, 183, 183, 188, 188, 198, 198, 214, 214, 220, 220, 240, 240, 262, 262, 266, 266, 302, 302, 315, 315, 333, 333, 345, 345, 363, 363, 370, 370, 375, 375, 388, 388, 407, 407, 417, 417, 480, 480, 511, 511, 712, 712, 732, 732, 800, 800, 810, 810, 845, 845, 858, 858, 925, 925, 952, 952, 988, 988]}, "(0, 0, ζ)": {"ζ = 0": [-33, 0, 0, 0, 35, 54, 57, 73, 85, 88, 102, 105, 109, 122, 126, 126, 137, 144, 144, 145, 149, 153, 156, 164, 169, 177, 177, 178, 189, 192, 193, 201, 210, 214, 217, 226, 237, 241, 265, 266, 266, 268, 288, 297, 313, 319, 326, 339, 344, 349, 362, 364, 366, 369, 372, 380, 384, 391, 409, 415, 419, 422, 480, 480, 506, 516, 709, 731, 732, 742, 758, 798, 808, 809, 845, 846, 860, 903, 911, 926, 938, 952, 965, 988], "ζ = 1/4*": [-19, 22, 29, 46, 60, 64, 70, 73, 83, 87, 103, 104, 108, 109, 115, 118, 132, 138, 142, 146, 150, 156, 158, 166, 173, 178, 182, 182, 189, 193, 196, 203, 206, 212, 218, 221, 240, 240, 259, 260, 273, 273, 288, 292, 313, 315, 330, 342, 343, 349, 362, 369, 371, 374, 380, 381, 391, 392, 410, 411, 420, 425, 478, 478, 499, 505, 711, 729, 735, 742, 761, 779, 807, 809, 846, 846, 879, 905, 909, 919, 944, 951, 966, 978], "ζ = 1/2": [-17, -17, 55, 55, 68, 68, 79, 79, 92, 92, 104, 104, 110, 110, 112, 112, 118, 118, 142, 142, 160, 160, 164, 164, 180, 180, 185, 185, 190, 190, 194, 194, 209, 209, 220, 220, 243, 243, 249, 249, 278, 278, 286, 286, 314, 314, 342, 342, 345, 345, 366, 366, 378, 378, 385, 385, 395, 395, 407, 407, 426, 426, 477, 477, 492, 492, 719, 719, 741, 741, 767, 767, 806, 806, 846, 846, 899, 899, 911, 911, 948, 948, 969, 969]}}, "density_of_states": {"bin_width_cm-1": 50, "percent_of_modes": [2, 9, 11, 13, 9, 6, 7, 10, 5, 4, 1, 0, 0, 0, 4, 4, 5, 2, 4, 4], "percent_imaginary": 2.3}, "mean_frequency_cm-1": null, "zero_point_energy_meV_per_atom": null, "vibrational_entropy_J_per_K_mol_atoms": null, "isochoric_heat_capacity_J_per_K_mol_atoms": null}, "ground_state": {"method": "r²SCAN", "program": "our DFT code", "energy_above_hull_meV_per_atom": 53, "magnetic_order": "antiferromagnetic", "kind_of_order_is_decided_in_this_method": false}, "notes_on_the_results": {"notes": ["There are imaginary modes at 8 of the 8 wavevectors that were calculated. The lowest calculated mode is 40i cm⁻¹ at Γ. It has 78% of its kinetic energy on O and 18% on Mo. O moves furthest. So the crystal would distort at 0 K, unless zero-point motion prevents it. Heat can make such a structure stable, which harmonic phonons can't show.", "The optical frequencies at Γ are without the shift of the longitudinal modes, which takes none above the highest.", "The sums over the modes don't count as values, since they need every mode to be real. With every imaginary mode, which is 2.3% of all, taken as a real one of the same size, the sums over the zone give a mean frequency of 366 cm⁻¹, a zero-point energy of 68.1 meV per atom, and at 298 K an entropy of 22.8 and a heat capacity of 18.8 J/(K·mol of atoms). The lowest gap in the spectrum runs from 398 to 405 cm⁻¹.", "The forces are those of its calculated antiferromagnetic order at 0 K.", "The remaining notes are on the crystal's structure and ground state.", "The magnetic order is undecided, since the lowest states are too close to rank with confidence."]}, "run_times": {"this_property": ["Our DFT code, r²SCAN single point, 191 runs (spin-polarised): from 30 s (28 atoms, 48 k-points) to 2.7 min (56 atoms, 24 k-points) on 16 vCPUs, summing to 4.8 h.", "Our DFT code, PBEsol+U single point (28 atoms, 24 k-points, spin-polarised): 67 s on 4 vCPUs (AMD EPYC).", "Our DFT code, PBEsol+U single point (28 atoms, 96 k-points, spin-polarised): 52 s on 16 vCPUs (AMD EPYC).", "Our DFT code, PBEsol+U relaxation (28 atoms, 24 k-points, spin-polarised, 8 steps): 51 s on 16 vCPUs (AMD EPYC).", "Our DFT code, PBEsol+U single point with band energies, 2 runs (28 atoms, 96 k-points, spin-polarised): 83 s (bands at 41 k-points) and 87 s (bands at 77 k-points) on 16 vCPUs (AMD EPYC).", "Our DFT code, PBEsol+U DFPT permittivity and Born charges with their ground state (28 atoms, 40 k-points, 48-point k-mesh for the field's response in a reduced basis, spin-polarised): 5.6 min on 16 vCPUs (AMD EPYC).", "phonopy, phonon spectrum and thermal properties from given force constants (28 atoms): 29 s on 4 vCPUs (Intel Xeon).", "phonopy, phonon density of states from given force constants (28 atoms): 7 s on 4 vCPUs (Intel Xeon).", "phonopy, phonon dispersion from given force constants (28 atoms): 2 s on 4 vCPUs (Intel Xeon).", "Together these used 79 vCPU-hours."]}}